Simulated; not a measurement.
{"formula": "Mg3Mn5O4(BO3)4", "space_group": "P1", "property": "band gap and magnetic moments under pressure", "method": {"name": "r²SCAN+U (U = 1.7 eV on Mn), from cells of slightly less and more volume with the shape and atoms relaxed, at 0 K", "program": "dft", "known_error": "In our tests of r²SCAN on nine mostly stiff crystals without moments, the gap's dE/d ln V was on average 1.0 eV from the measured one and its dE/dP 7 meV per GPa, though a soft crystal's error per GPa can be many times that, and those tests say nothing of a magnet's slopes."}, "notes": ["The remaining notes are on the crystal's structure and ground state.", "In our tests on oxides, the gap in r²SCAN with a U missed measured ones by 0.5 eV on average, and was about as often too wide as too narrow.", "r²SCAN+U can choose the wrong magnetic order, or give one to a crystal that really has none."], "caution": "The crystal's structure or ground state is in some doubt; see the notes after the results.", "values": {"gap_slope_with_pressure_meV_per_GPa": -9.2, "gap_slope_with_log_volume_eV": 1.17, "least_direct_gap_slope_with_log_volume_eV": 1.17, "log_moment_slope_with_log_volume": 0.16, "hydrostatic_bulk_modulus_GPa": 127}, "structure": {"cell": {"a": 3.191, "b": 9.284, "c": 9.379, "alpha": 90.12, "beta": 85.72, "gamma": 89.83}, "sites": [["Mg", "1a", 0, 0, 0], ["Mg", "1a", 0.003, 0.1344, 0.5006], ["Mg", "1a", 0.5131, 0.5002, 0.2928], ["Mn", "1a", 0.0148, 0.3774, 0.0182], ["Mn", "1a", 0.0182, 0.7555, 0.5119], ["Mn", "1a", 0.5027, 0.8811, 0.2784], ["Mn", "1a", 0.4998, 0.2534, 0.7788], ["Mn", "1a", 0.507, 0.6325, 0.793], ["B", "1a", 0.5308, 0.1844, 0.2352], ["B", "1a", 0.5324, 0.9506, 0.7329], ["B", "1a", 0.9848, 0.6856, 0.0639], ["B", "1a", 0.9871, 0.4473, 0.5554], ["O", "1a", 0.0171, 0.5563, 0.1376], ["O", "1a", 0.0217, 0.5776, 0.6289], ["O", "1a", 0.031, 0.2047, 0.9127], ["O", "1a", 0.0377, 0.9306, 0.4104], ["O", "1a", 0.4776, 0.4275, 0.8853], ["O", "1a", 0.4838, 0.7053, 0.3803], ["O", "1a", 0.4982, 0.0567, 0.1572], ["O", "1a", 0.4986, 0.0784, 0.6565], ["O", "1a", 0.5235, 0.9522, 0.8763], ["O", "1a", 0.5263, 0.1809, 0.378], ["O", "1a", 0.5624, 0.3149, 0.1614], ["O", "1a", 0.5699, 0.8218, 0.6563], ["O", "1a", 0.9577, 0.8165, 0.1366], ["O", "1a", 0.9561, 0.3194, 0.6327], ["O", "1a", 0.9903, 0.4484, 0.4124], ["O", "1a", 0.9847, 0.6861, 0.9209]], "relaxed_in": "r²SCAN+U (U = 1.7 eV on Mn)", "starting_structure": "a calculated one from the Materials Project"}, "ground_state": {"method": "r²SCAN+U", "program": "dft", "energy_above_hull_meV_per_atom": 0, "band_gap_eV": 1.11, "magnetic_order": "ferrimagnetic", "kind_of_order_is_decided_in_this_method": false}, "notes_on_the_results": {"notes": ["With 2% less and more volume (steps of 0.02 in ln V), and the shape and atoms relaxed, in the same magnetic order, the pressure changes by +2.75 and −2.34 GPa, which is a bulk modulus of 127 GPa. Each 1% of volume changes a by 0.53%, b by 0.20% and c by 0.29%, and the angles too.", "The r²SCAN+U gap changes by −26 meV when squeezed and by +21 meV when stretched, so dE/d ln V is 1.17 eV and dE/dP is −9.2 meV per GPa.", "The gap stays direct, so the least direct gap has nearly the same slope.", "The integral of the spin density's size, which is 0.77 μB per atom, changes by −0.32% when squeezed and by +0.31% when stretched, so d ln m/d ln V is 0.16. The net moment doesn't change.", "The remaining notes are on the crystal's structure and ground state.", "The magnetic order is undecided, since the lowest states are too close to rank with confidence."]}, "run_times": {"this_property": ["r²SCAN+U relaxation in a fixed cell, 9 runs (28 atoms, 144 k-points, spin-polarised): from 99 s (3 steps) to 3.9 min (6 steps) on 16 vCPUs (AMD EPYC), summing to 25 min.", "r²SCAN+U single point with band energies, 3 runs (28 atoms, 144 k-points, spin-polarised): from 84 s (bands at 99 k-points) to 1.8 min (bands at 100 k-points) on 16 vCPUs (AMD EPYC), summing to 4.6 min.", "Together these used 7.8 vCPU-hours."]}}